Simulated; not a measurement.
{"formula": "C42H18F8O4", "space_group": "P-1", "property": "Bader charges", "method": {"name": "r²SCAN+rVV10, with Bader's analysis of the density", "program": "our DFT code", "known_error": "In our tests on over 100 crystals, our DFT code's and VASP's mean charges of an element differed by 0.01 e in the median, and by about 0.3 e at most, in perchlorates, where our DFT code's match a calculation with all the electrons."}, "notes": ["Sites are numbered by element in the order of the structure's list, and are given only where an element's atoms differ by 0.05 e or more.", "A Bader charge is not an oxidation state: in a salt it's usually smaller, and in an alloy it also counts how the atoms share the space.", "Our own script averages the atoms' charges, and gives any maximum of the density on a bond between two like atoms of a non-metal or metalloid to those atoms."], "caution": "The crystal's structure or ground state is in some doubt; see the notes after the results.", "structure": {"cell": {"a": 8.173, "b": 9.659, "c": 10.153, "alpha": 70.92, "beta": 81.36, "gamma": 71.35}, "sites": [["C", "2i", 0.0081, 0.2234, 0.3547], ["C", "2i", 0.0367, 0.4243, 0.1418], ["C", "2i", 0.065, 0.6254, 0.9275], ["C", "2i", 0.072, 0.344, 0.284], ["C", "2i", 0.0947, 0.8239, 0.7128], ["C", "2i", 0.0987, 0.5488, 0.0679], ["C", "2i", 0.1292, 0.7508, 0.8504], ["C", "2i", 0.2287, 0.292, 0.7079], ["C", "2i", 0.2308, 0.1018, 0.94], ["C", "2i", 0.232, 0.9101, 0.171], ["C", "2i", 0.2729, 0.4184, 0.6212], ["C", "2i", 0.2774, 0.2291, 0.8475], ["C", "2i", 0.2795, 0.0457, 0.076], ["C", "2i", 0.2788, 0.8596, 0.3169], ["C", "2i", 0.373, 0.4847, 0.669], ["C", "2i", 0.3715, 0.9254, 0.3632], ["C", "2i", 0.3771, 0.2986, 0.8966], ["C", "2i", 0.3774, 0.1154, 0.1246], ["C", "2i", 0.4239, 0.4256, 0.8034], ["C", "2i", 0.4249, 0.2398, 0.0358], ["C", "2i", 0.4322, 0.0539, 0.2701], ["H", "2i", 0.0367, 0.1634, 0.4632], ["H", "2i", 0.1477, 0.9177, 0.6556], ["H", "2i", 0.1516, 0.3797, 0.3353], ["H", "2i", 0.1725, 0.5885, 0.1205], ["H", "2i", 0.1537, 0.049, 0.9052], ["H", "2i", 0.2052, 0.788, 0.9034], ["H", "2i", 0.2362, 0.7634, 0.3846], ["H", "2i", 0.408, 0.8869, 0.4707], ["H", "2i", 0.499, 0.2922, 0.0742], ["O", "2i", 0.1595, 0.839, 0.1307], ["O", "2i", 0.4728, 0.895, 0.6882], ["F", "2i", 0.1357, 0.2305, 0.6586], ["F", "2i", 0.2224, 0.4817, 0.4908], ["F", "2i", 0.4158, 0.6057, 0.5817], ["F", "2i", 0.483, 0.5083, 0.1533]], "relaxed_in": "r²SCAN+rVV10", "starting_structure": "a measured one from the Crystallography Open Database"}, "values": {"mean_charges_e": {"C": 0.2, "H": 0.09, "O": -1.16, "F": -0.67}, "charges_of_unlike_sites_e": {"C1": -0.05, "C2": -0.02, "C3": -0.02, "C4": -0.05, "C5": -0.04, "C6": -0.04, "C7": -0.04, "C8": 0.61, "C9": 0.01, "C10": 1.0, "C11": 0.63, "C12": 0.04, "C13": -0.02, "C14": -0.06, "C15": 0.64, "C16": -0.06, "C17": 0.04, "C18": -0.02, "C19": 0.61, "C20": 0.0, "C21": 1.01, "H1": 0.05, "H2": 0.06, "H3": 0.07, "H4": 0.09, "H5": 0.13, "H6": 0.08, "H7": 0.1, "H8": 0.14, "H9": 0.12}, "mean_basin_volumes_Å3": {"C": 9.3, "H": 6.2, "O": 18.7, "F": 15.6}}, "ground_state": {"method": "r²SCAN+rVV10", "program": "our DFT code", "energy_above_hull_meV_per_atom": 314, "magnetic_order": "none"}, "notes_on_the_results": {"notes": ["The remaining notes are on the crystal's structure and ground state.", "Its volume ends 6% smaller than in the measured structure from which it began. The calculation leaves out thermal and zero-point expansion.", "In our tests on crystals of molecules, so narrow a gap in r²SCAN+rVV10 was typically 25 to 40% narrower than HSE06's, which may itself be too narrow."]}, "run_times": {"this_property": ["Our DFT code, r²SCAN+rVV10 single point with Bader charges (72 atoms, 60 k-points): 1.7 min on 16 vCPUs (Intel Xeon)."]}}